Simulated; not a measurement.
{"fragment": "SiF2I", "formula": "SiF2I", "face": "CoSi(100)", "about": "Part of a network of reactions for the thermal atomic layer deposition of CoSi on itself. The slab was cut from the crystal at rev-vdW-DF2's lattice (a = 4.419 Å), and is 7.5 Å thick, with its lowest 50% of atoms held and Co and Si outermost. In rev-vdW-DF2 it had the lowest surface energy, by only 1 to 3%, of 29 endings of 6 low-index faces that aren't polar, each in its smallest cell, at chemical potentials midway between those of the film's equilibria with its two neighbouring solids. In rev-vdW-DF2's tests of this slab with Cl, CO and an adatom, a finer k-mesh than the energies' moved an energy of adsorption by up to 0.008 eV (0.5%), a wider cell (where the site was the same) by 0.005 eV (0.3%), and more held layers by 0.01 eV (0.7%), where the percentages are of those energies' mean size. The clean slab has no moment in rev-vdW-DF2, but r²SCAN+rVV10 has a magnetic state that is 20 meV an atom lower, which isn't used.", "method": "Plane-wave PAW DFT. rev-vdW-DF2 made the structures and vibrations, from starts that learned potentials proposed, and r²SCAN+rVV10, optB88-vdW and RPBE are single points on those structures. optB88-vdW is close kin to rev-vdW-DF2, so their agreement shows little, and RPBE has no dispersion, so it binds large fragments too weakly. A star marks what is adsorbed. Each fragment is alone in its cell on a clean face, where a film that grows is crowded and rough. Energies are electronic, with no zero-point energy unless they say so. The slab is Co48Si48, with its lowest 48 atoms held, in a cell of 1.17 nm² by 22.5 Å, with a dipole correction. Its k-mesh is 2×2 shifted for structures and 3×3 for energies, which are extrapolated from a Gaussian smearing of 0.2 eV. Each energy had a search for lower electronic states. rev-vdW-DF2's also tested for a magnet, and the other methods have spin only where it found one. Free molecules and solids were relaxed in rev-vdW-DF2 too, in cells and meshes of their own, and each method has one cutoff for them and the slab. Atoms count as bonded within 1.22 times the sum of their covalent radii plus 0.1 Å, and hollows of different stacking aren't told apart. Wavenumbers are with the slab held still, so by the reduced mass the stretch of a bond to one of its atoms is too low, by up to about half where that atom is much the lighter.", "search": "The learned potential PET-MAD relaxed 112 starts, which were made by docking it at random sites. It then tried 64 changes to the lowest. Another learned potential relaxed 144 more starts. DFT relaxed 3 of the proposed structures.", "known_errors": ["Against 9 binding energies of H, O and small molecules on Ru, Rh and Ir, derived from measurements, the mean absolute error was 0.33 eV (29% of the mean size) in rev-vdW-DF2, 0.49 (43%) in r²SCAN+rVV10, 0.33 (29%) in optB88-vdW and 0.29 (25%) in RPBE. In rev-vdW-DF2, all of them were too strong. RPBE's error is mostly that of NH₃ and two alkanes, which it binds too weakly or not at all. In rev-vdW-DF2, 7 differences between them of over 0.2 eV (0.61 on average) were 25% off, and 100% had the right sign. So rev-vdW-DF2 missed our pass mark (0.2 eV and 25%, with differences under 50% off and 85% right in sign). Trends between faces are barely tested. No measured case had a halogen, a precursor or a large ligand, or was on Mo or a compound.", "A random 75 early fragments were searched again, about three times as hard and from another seed. In rev-vdW-DF2 that found a state over 0.1 eV lower (3% of a mean formation energy) in 6 of them, by at most 0.8 eV. The larger ones among them had had about 50 to 65 starts on PET-MAD, where later ones have 112."], "first_starts_that_became_something_else_on_PET-MAD": {"SiF2* + I*": 27}, "formation_energy_eV": {"reaction": "2 HF(g) + SiH4(g) + HI(g) → SiF2I* + 3.5 H2(g)", "rev-vdW-DF2": -4.98, "r²SCAN+rVV10": -5.27, "optB88-vdW": -5.1, "RPBE": -3.86, "range": "1.41 eV, 29% of their mean size (0.29 eV without RPBE)", "signs": "agree"}, "in_rev-vdW-DF2": {"bonded": "Si to 1 Co; I to 1 Co", "bonds_to_the_slab_Å": {"Si2–Co(s)": [2.19], "I4–Co(s)": [2.63]}, "own_bonds_Å": {"F1–Si2": 1.61, "Si2–F3": 1.61, "Si2–I4": 2.81}, "bader_charge_e": -0.11, "bader_charges_e": {"F1": -0.86, "Si2": 1.91, "F3": -0.86, "I4": -0.3}, "work_function_eV": {"clean": 4.79, "with_it": 5.31}, "d_band_centre_of_the_bonded_atoms_when_clean_eV": -1.05, "largest_move_of_a_slab_atom_Å": 0.14, "wavenumbers_cm-1": "20 33 57 103 123 134 176 178 264 357 801 838", "poses_and_their_eV_above_it_on_the_structures_mesh": [["Si to 1 Co; I to 1 Co", 0.0], ["Si to 1 Co; I to 1 Co", 0.02], ["Si to 2 Co and 2 Si; I to 1 Co and 1 Si", 0.47]], "structure_Å": "F1 0.00 0.00 3.13; Si2 -0.67 1.06 2.12; F3 -1.75 1.80 3.06; I4 1.32 3.00 2.51; Co(s) -1.11 0.60 0.02; Co(s) 1.92 3.62 0.03"}, "run_times": ["a search for a fragment's poses with the learned potential PET-MAD (100 atoms): 544 s on 16 vCPUs (AMD EPYC).", "relaxations with a learned potential, and not DFT (100 atoms): 13 s on one shared H100.", "rev-vdW-DF2 relaxation of a slab, 4 runs (96 to 100 atoms): 26 to 200 s each on 16 vCPUs (AMD EPYC, Intel Xeon).", "rev-vdW-DF2 single point on a slab, with a search for lower electronic states, 3 runs (96 to 100 atoms): 20 to 1,409 s each on 16 vCPUs (AMD EPYC, Intel Xeon).", "r²SCAN+rVV10 single point on a slab, with a search for lower electronic states, 2 runs (96 to 100 atoms): 140 to 524 s each on 16 vCPUs (AMD EPYC, Intel Xeon).", "optB88-vdW single point on a slab, with a search for lower electronic states, 2 runs (96 to 100 atoms): 38 to 123 s each on 16 vCPUs (AMD EPYC, Intel Xeon).", "RPBE single point on a slab, with a search for lower electronic states, 2 runs (96 to 100 atoms): 33 to 64 s each on 16 vCPUs (AMD EPYC).", "rev-vdW-DF2 force constants of an adsorbate by finite differences in the DFT code (100 atoms): 328 s on 16 vCPUs (AMD EPYC)."]}